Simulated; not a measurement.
{"formula": "Sr3Ni2O6", "space_group": "R-3c", "property": "infrared spectrum", "method": {"name": "r²SCAN+U (U = 2.4 eV on Ni), from the harmonic vibrations at Γ and the Born charges, with those charges from Berry phases, and with the electronic permittivity in HSE06", "program": "dft", "known_error": "In our tests of r²SCAN on 200 measured infrared and Raman lines of 41 crystals, half of the frequencies were within 1.6% and nine in ten within 7%, soft ones worst, but no intensity was compared with a measurement; none of those tests was on a magnet."}, "notes": ["In our tests HSE06's electronic permittivity was 5% below the measured one in MnO, and 7 to 25% below PBEsol+U's in four oxides.", "By symmetry, the optical modes are 4A1g + 10Eg, seen in Raman spectra alone; 6A2u + 11Eu, seen in infrared spectra alone; and 5A1u + 6A2g, seen in neither.", "The lines are at their harmonic, transverse frequencies. Stability away from Γ wasn't calculated. Intensities are areas, averaged over directions and for a mole of the formula as it's written. A relative one has the largest as 100, and is null where symmetry forbids the line. Brackets give the direction of the field that is absorbed. Only the main shares of the kinetic energy are given. A line with no motion named may still stretch bonds.", "The remaining notes are on the crystal's structure and ground state.", "In our tests on oxides of divalent Mn or Ni, the gap in r²SCAN with a U was mostly too narrow, by up to 1.8 eV.", "r²SCAN+U can choose the wrong magnetic order, or give one to a crystal that really has none."], "caution": "Some of these results are doubtful; see the notes after them.", "structure": {"cell": {"a": 9.486, "c": 10.777}, "sites": [["Sr", "18e", 0.3663, 0, 0.25], ["Ni", "6a", 0, 0, 0.25], ["Ni", "6b", 0, 0, 0], ["O", "36f", 0.0252, 0.1691, 0.3917]], "relaxed_in": "r²SCAN+U (U = 2.4 eV on Ni)", "starting_structure": "a guess, made by putting other elements into another crystal's structure, and relaxing or resizing it with learned potentials"}, "values": {"infrared_active_lines": 17, "strongest_line_cm-1": 256, "its_intensity_km_per_mol": 1288, "total_intensity_km_per_mol": 6155, "highest_polar_longitudinal_frequency_cm-1": 623, "lines": [{"frequency_cm-1": 116, "symmetry": "A2g", "relative_intensity": null, "raman_active": false, "kinetic_energy": "Sr 94%"}, {"frequency_cm-1": 116, "symmetry": "A1g", "relative_intensity": null, "raman_active": true, "kinetic_energy": "Sr 99%"}, {"frequency_cm-1": 124, "symmetry": "Eu (⊥ c)", "relative_intensity": 0, "raman_active": false, "kinetic_energy": "Sr 97%"}, {"frequency_cm-1": 126, "symmetry": "Eg", "relative_intensity": null, "raman_active": true, "kinetic_energy": "Sr 74%, Ni 24%"}, {"frequency_cm-1": 130, "symmetry": "A2u (∥ c)", "relative_intensity": 1, "raman_active": false, "kinetic_energy": "Sr 74%, Ni 19%"}, {"frequency_cm-1": 133, "symmetry": "Eg", "relative_intensity": null, "raman_active": true, "kinetic_energy": "Sr 59%, Ni 33%"}, {"frequency_cm-1": 145, "symmetry": "A2u (∥ c)", "relative_intensity": 0, "raman_active": false, "kinetic_energy": "Sr 58%, Ni 40%"}, {"frequency_cm-1": 169, "symmetry": "Eu (⊥ c)", "relative_intensity": 0, "raman_active": false, "kinetic_energy": "Ni 85%"}, {"frequency_cm-1": 172, "symmetry": "A1u", "relative_intensity": null, "raman_active": false, "kinetic_energy": "Sr 97%"}, {"frequency_cm-1": 176, "symmetry": "Eg", "relative_intensity": null, "raman_active": true, "kinetic_energy": "Sr 86%"}, {"frequency_cm-1": 177, "symmetry": "A2g", "relative_intensity": null, "raman_active": false, "kinetic_energy": "Sr 62%, Ni 34%"}, {"frequency_cm-1": 177, "symmetry": "Eu (⊥ c)", "relative_intensity": 9, "raman_active": false, "kinetic_energy": "Sr 78%"}, {"frequency_cm-1": 209, "symmetry": "Eg", "relative_intensity": null, "raman_active": true, "kinetic_energy": "Sr 75%, Ni 21%"}, {"frequency_cm-1": 212, "symmetry": "Eu (⊥ c)", "relative_intensity": 37, "raman_active": false, "kinetic_energy": "Ni 46%, O 44%"}, {"frequency_cm-1": 230, "symmetry": "Eu (⊥ c)", "relative_intensity": 79, "raman_active": false, "kinetic_energy": "Sr 45%, O 30%, Ni 25%"}, {"frequency_cm-1": 233, "symmetry": "A2g", "relative_intensity": null, "raman_active": false, "kinetic_energy": "Ni 53%, Sr 24%, O 23%"}, {"frequency_cm-1": 245, "symmetry": "A2g", "relative_intensity": null, "raman_active": false, "kinetic_energy": "O 74%, Sr 19%"}, {"frequency_cm-1": 255, "symmetry": "Eg", "relative_intensity": null, "raman_active": true, "kinetic_energy": "O 92%", "motion": "stretches Ni–O"}, {"frequency_cm-1": 256, "symmetry": "A2u (∥ c)", "relative_intensity": 100, "raman_active": false, "kinetic_energy": "Ni 52%, O 39%", "motion": "stretches Ni–O"}, {"frequency_cm-1": 265, "symmetry": "A1u", "relative_intensity": null, "raman_active": false, "kinetic_energy": "Ni 52%, O 45%"}, {"frequency_cm-1": 266, "symmetry": "A1g", "relative_intensity": null, "raman_active": true, "kinetic_energy": "O 99%"}, {"frequency_cm-1": 270, "symmetry": "Eg", "relative_intensity": null, "raman_active": true, "kinetic_energy": "O 95%", "motion": "stretches Ni–O"}, {"frequency_cm-1": 314, "symmetry": "A2u (∥ c)", "relative_intensity": 0, "raman_active": false, "kinetic_energy": "O 96%"}, {"frequency_cm-1": 344, "symmetry": "A1u", "relative_intensity": null, "raman_active": false, "kinetic_energy": "O 96%"}, {"frequency_cm-1": 355, "symmetry": "Eu (⊥ c)", "relative_intensity": 0, "raman_active": false, "kinetic_energy": "O 100%", "motion": "stretches Ni–O"}, {"frequency_cm-1": 383, "symmetry": "Eu (⊥ c)", "relative_intensity": 4, "raman_active": false, "kinetic_energy": "O 98%", "motion": "stretches Ni–O"}, {"frequency_cm-1": 397, "symmetry": "A2g", "relative_intensity": null, "raman_active": false, "kinetic_energy": "O 98%", "motion": "stretches Ni–O"}, {"frequency_cm-1": 410, "symmetry": "Eg", "relative_intensity": null, "raman_active": true, "kinetic_energy": "O 99%"}, {"frequency_cm-1": 419, "symmetry": "Eu (⊥ c)", "relative_intensity": 3, "raman_active": false, "kinetic_energy": "O 88%"}, {"frequency_cm-1": 432, "symmetry": "Eg", "relative_intensity": null, "raman_active": true, "kinetic_energy": "O 99%"}, {"frequency_cm-1": 446, "symmetry": "A2u (∥ c)", "relative_intensity": 7, "raman_active": false, "kinetic_energy": "O 79%, Ni 21%"}, {"frequency_cm-1": 450, "symmetry": "Eu (⊥ c)", "relative_intensity": 18, "raman_active": false, "kinetic_energy": "O 85%"}, {"frequency_cm-1": 491, "symmetry": "A1g", "relative_intensity": null, "raman_active": true, "kinetic_energy": "O 100%", "motion": "stretches Ni–O"}, {"frequency_cm-1": 506, "symmetry": "Eg", "relative_intensity": null, "raman_active": true, "kinetic_energy": "O 100%", "motion": "stretches Ni–O"}, {"frequency_cm-1": 509, "symmetry": "A2u (∥ c)", "relative_intensity": 84, "raman_active": false, "kinetic_energy": "O 56%, Ni 43%", "motion": "stretches Ni–O"}, {"frequency_cm-1": 515, "symmetry": "Eu (⊥ c)", "relative_intensity": 60, "raman_active": false, "kinetic_energy": "O 55%, Ni 45%", "motion": "stretches Ni–O"}, {"frequency_cm-1": 521, "symmetry": "A1u", "relative_intensity": null, "raman_active": false, "kinetic_energy": "O 97%", "motion": "stretches Ni–O"}, {"frequency_cm-1": 527, "symmetry": "Eg", "relative_intensity": null, "raman_active": true, "kinetic_energy": "O 100%", "motion": "stretches Ni–O"}, {"frequency_cm-1": 543, "symmetry": "A1u", "relative_intensity": null, "raman_active": false, "kinetic_energy": "O 61%, Ni 39%", "motion": "stretches Ni–O"}, {"frequency_cm-1": 548, "symmetry": "Eu (⊥ c)", "relative_intensity": 74, "raman_active": false, "kinetic_energy": "O 68%, Ni 31%", "motion": "stretches Ni–O"}, {"frequency_cm-1": 586, "symmetry": "A2g", "relative_intensity": null, "raman_active": false, "kinetic_energy": "O 99%", "motion": "stretches Ni–O"}, {"frequency_cm-1": 599, "symmetry": "A1g", "relative_intensity": null, "raman_active": true, "kinetic_energy": "O 100%", "motion": "stretches Ni–O"}]}, "ground_state": {"method": "r²SCAN+U", "program": "dft", "energy_above_hull_meV_per_atom": 0, "magnetic_order": "ferromagnetic", "kind_of_order_is_decided_in_this_method": false}, "notes_on_the_results": {"notes": ["The second strongest line, at 509 cm⁻¹, is 84% as strong as the strongest, so a small error could make them change places.", "The Born charges, as means over directions and each element's atoms, are 2.66 for Sr, 2.07 for Ni and −2.02 for O.", "The remaining notes are on the crystal's structure and ground state.", "The magnetic order is undecided, since the lowest states are too close to rank with confidence.", "The gap depends on the order: in r²SCAN+U and on the same k-points, another state, with opposed spins and no net moment, has a gap that is 0.06 eV wider."]}, "run_times": {"this_property": ["r²SCAN+U finite-difference Γ-point phonons with their ground state (22 atoms, 54 k-points, spin-polarised): 7.0 min on 16 vCPUs (AMD EPYC).", "r²SCAN+U single point with Berry-phase polarisation, 13 runs (22 atoms, 5×5×5 k-mesh, spin-polarised): 66 s to 3.3 min each on 16 vCPUs (AMD EPYC), summing to 33 min.", "HSE06 single point (22 atoms, 3×3×3 k-mesh, spin-polarised): 70 s on 16 vCPUs (AMD EPYC).", "HSE06 DFPT permittivity and Born charges with their ground state (22 atoms, 3×3×3 k-mesh, 4×4×4 k-mesh for the field's response in a reduced basis, 2×2×2 k-mesh for the exact exchange in that response, spin-polarised): 90 min on 32 vCPUs (Intel Xeon).", "Together these used 59 vCPU-hours."]}}